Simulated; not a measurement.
{"formula": "RbTlNpSe3", "space_group": "P2_1/m", "property": "altermagnetism and spin splitting", "method": {"name": "r²SCAN+rVV10", "program": "dft", "known_error": "Its classing of a given order agreed with a second analysis for all 137 antiferromagnets in our tests, so it is as sure as the calculated order and structure."}, "notes": ["These values belong to the calculated collinear order, which may well not be the real one, and another order would have others.", "The values leave out spin–orbit coupling.", "The remaining notes are on the crystal's structure and ground state.", "A partly filled 5f shell has several states in r²SCAN, and a calculation can end in one that is up to 0.1 eV per atom above the lowest, with another gap and another ranking of the magnetic orders.", "The moments on neptunium are the spins alone, without the orbital moment, which opposes the spin and is usually as large or larger. The real moments on neptunium, and their order, may be quite different, or they may vanish.", "r²SCAN puts the filled 5f levels of neptunium too high and the empty ones too low, so the real gap may be much wider than r²SCAN's.", "The ground state's band edges weren't searched for again with spin–orbit coupling, so its gap with that may be too wide. The ground state's two gaps alone don't show whether spin–orbit coupling has inverted the bands.", "With spin–orbit coupling a gap in r²SCAN+rVV10 is usually too narrow, unless the bands are inverted, so it needn't be nearer the real one than the gap without.", "r²SCAN+rVV10 can choose the wrong magnetic order, or give one to a crystal that really has none."], "caution": "The crystal's structure or ground state is in some doubt; see the notes after the results.", "values": {"is_altermagnet": false, "largest_spin_moment_within_a_sphere_μB": 3.03}, "structure": {"cell": {"a": 8.519, "b": 4.266, "c": 10.568, "beta": 95.37}, "sites": [["Rb", "2e", 0.0908, 0.25, 0.1798], ["Tl", "2e", 0.7575, 0.25, 0.5024], ["Np", "2e", 0.4118, 0.25, 0.8307], ["Se", "2e", 0.1381, 0.25, 0.6787], ["Se", "2e", 0.4695, 0.25, 0.3071], ["Se", "2e", 0.6956, 0.25, 0.0089]], "relaxed_in": "r²SCAN+rVV10", "starting_structure": "a calculated one from the Alexandria database"}, "ground_state": {"method": "r²SCAN+rVV10", "program": "dft", "energy_above_hull_meV_per_atom": 7, "magnetic_order": "antiferromagnetic", "kind_of_order_is_decided_in_this_method": false}, "notes_on_the_results": {"notes": ["In the calculated order, spins are parallel out to 4.27 Å, and opposed in all of the Np–Np pairs at 4.31 Å. The real crystal's pattern can be another.", "It isn't an altermagnet, since a translation takes one spin's atoms to the other's, which makes the two spins' bands the same at every k-point. None of the orders that were searched is one.", "The remaining notes are on the crystal's structure and ground state.", "The magnetic order is undecided, since the lowest states are too close to rank with confidence.", "The gap depends on the order: in r²SCAN+rVV10 and on the same k-points, another state, with a net moment of 0.8 μB per formula unit, has a gap that is 0.08 eV narrower."]}}